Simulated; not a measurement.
{"formula": "C4H9CuNO3", "space_group": "P2_1/c", "property": "relaxed structure and formation energy", "method": {"name": "r²SCAN+rVV10", "program": "dft", "known_error": "On molecular and organic crystals with hydrogen in our tests, none with a Hubbard U, it put 14 formation energies 0.1 eV per atom below their measured enthalpies, and made volumes 5% too small, on average. Its competing phases and elements may have used one too. Put on one zero, their energies agreed within 0.13 meV per atom in nine of ten, but about one magnetic run in fifty ended in another state."}, "notes": ["The hull is built from a list of measured and predicted phases of these elements, in the same method. Most of those were relaxed by a learned potential and then loosely by DFT, which in a few left the potential's cell as it was.", "In our tests the cohesive energies of 22 transition metals missed by 0.4 eV per atom on average, and a compound carries its elements' errors in proportion.", "The formation energy leaves out zero-point energy, which matters with so much hydrogen, and in our tests those of compounds rich in N–H bonds lay 0.06 to 0.19 eV per atom below their measured enthalpies.", "An organic compound can lie far above the hull and still keep, since its bonds change only over high barriers.", "The groups are judged by their atoms' distances, and leave out bonds to metals.", "A label such as H1 counts that element's sites, in the structure's order.", "The formation energy is relative to N₂ molecules, H₂ molecules, fcc Cu, graphite and O₂ molecules.", "Our list of phases has no other structure of this formula, so none was compared.", "r²SCAN binds monovalent Cu in oxides too weakly against divalent Cu and the metal, by about 0.1 eV for each Cu atom in our test against measurement. So it makes Cu₂O unstable against CuO and Cu, though the real one is stable.", "Without a U, the gap in r²SCAN+rVV10 of a compound with moments on an open d shell can be several times too narrow.", "r²SCAN+rVV10 can choose the wrong magnetic order, or give one to a crystal that really has none."], "structure": {"cell": {"a": 8.288, "b": 8.62, "c": 8.318, "beta": 99.54}, "sites": [["N", "4e", 0.1843, 0.1136, 0.3506], ["H", "4e", 0.1589, 0.2288, 0.3616], ["H", "4e", 0.1648, 0.0644, 0.4581], ["H", "4e", 0.26, 0.6954, 0.0579], ["H", "4e", 0.3411, 0.2291, 0.6495], ["H", "4e", 0.3445, 0.5696, 0.5468], ["H", "4e", 0.3507, 0.0872, 0.9114], ["H", "4e", 0.3812, 0.5333, 0.8386], ["H", "4e", 0.438, 0.149, 0.4283], ["H", "4e", 0.4818, 0.6543, 0.3339], ["Cu", "4e", 0.0151, 0.027, 0.1787], ["C", "4e", 0.1877, 0.6714, 0.1558], ["C", "4e", 0.3061, 0.0518, 0.0233], ["C", "4e", 0.3557, 0.0911, 0.3297], ["C", "4e", 0.3861, 0.1513, 0.1659], ["O", "4e", 0.1348, 0.0651, -0.001], ["O", "4e", 0.1427, 0.5302, 0.1651], ["O", "4e", 0.1551, 0.722, 0.745]], "relaxed_in": "r²SCAN+rVV10", "before_relaxation": {"source": "a measured one from the Crystallography Open Database", "space_group": "P2_1/c", "cell": {"a": 8.476, "b": 8.773, "c": 8.344, "beta": 99.62}, "sites": [["N", "4e", 0.182, 0.1094, 0.3513], ["H", "4e", 0.1587, 0.2203, 0.3625], ["H", "4e", 0.1665, 0.062, 0.4565], ["H", "4e", 0.2574, 0.6973, 0.074], ["H", "4e", 0.3381, 0.2354, 0.6507], ["H", "4e", 0.3405, 0.5676, 0.5397], ["H", "4e", 0.3446, 0.088, 0.9133], ["H", "4e", 0.3772, 0.535, 0.8416], ["H", "4e", 0.4336, 0.1435, 0.4251], ["H", "4e", 0.4916, 0.657, 0.3331], ["Cu", "4e", 0.0146, 0.0261, 0.1782], ["C", "4e", 0.1829, 0.6744, 0.1629], ["C", "4e", 0.3014, 0.0508, 0.0231], ["C", "4e", 0.35, 0.0866, 0.33], ["C", "4e", 0.3799, 0.147, 0.1668], ["O", "4e", 0.1335, 0.0601, 0.0009], ["O", "4e", 0.1423, 0.5346, 0.1687], ["O", "4e", 0.144, 0.7235, 0.7512]]}}, "values": {"formation_energy_eV_per_atom": -0.448, "energy_above_hull_meV_per_atom": 170, "cohesive_energy_eV_per_atom": 4.3, "band_gap_eV": 1.83, "gap_is_direct": false, "least_direct_gap_eV": 1.86, "density_g_per_cm3": 2.07, "volume_Å3_per_atom": 8.14, "magnetic_order": "antiferromagnetic", "kind_of_order_is_decided_in_this_method": true, "net_moment_μB_per_formula_unit": 0.0, "covalent_groups_of_non_metals_per_formula_unit": {"C3H8NO": 1, "CHO2": 1}, "dimensions_of_bonding": 2, "is_polar": false, "nearest_neighbours_Å": {"N–H": 1.02, "H–C": 1.09, "C–O": 1.24, "Cu–O": 1.94}, "neighbours": {"N": "2 H at 1.02 and 1.03 Å (105° apart), 1 C at 1.47 Å and 1 Cu at 1.98 Å (C–N–Cu 117°)", "H1": "1 N at 1.02 Å, facing 1 O at 2.14 Å (N–H···O 153°)", "H2": "1 N at 1.03 Å, facing 1 O at 1.94 Å (N–H···O 176°)", "H3, H4, H5, H6, H7, H8 and H9": "1 C at 1.09 to 1.11 Å", "Cu": "5 O (3 at 1.94 to 1.99 and 2 at 2.46 to 2.72 Å) and 1 N at 1.98 Å", "C1": "1 H at 1.11 Å and 2 O at 1.24 and 1.28 Å (O–C–O 125°)", "C2": "2 H at 1.10 Å (107° apart), 1 O at 1.40 Å and 1 C at 1.52 Å (O–C–C 111°)", "C3": "2 H at 1.09 and 1.10 Å (108° apart), 1 N at 1.47 Å and 1 C at 1.52 Å (N–C–C 112°)", "C4": "2 H at 1.09 and 1.10 Å (107° apart) and 2 C at 1.52 Å (C–C–C 113°)", "O1": "1 C at 1.40 Å and 2 Cu at 1.94 and 1.95 Å", "O2": "1 C at 1.28 Å and 1 Cu at 1.99 Å (C–O–Cu 106°)", "O3": "1 C at 1.24 Å and 2 Cu at 2.46 and 2.72 Å"}, "shortest_distances_of_other_pairs_Å": {"Cu–C": 2.65, "Cu–Cu": 2.98}, "lowest_mixture_of_other_formulas": [{"formula": "NH3·H2O", "space_group": "Pbca", "share_of_atoms": 0.389, "formation_energy_eV_per_atom": -0.675}, {"formula": "H2O", "space_group": "R-3", "share_of_atoms": 0.333, "formation_energy_eV_per_atom": -1.067, "structure_is_from": "the Materials Project"}, {"formula": "C", "share_of_atoms": 0.222}, {"formula": "Cu", "share_of_atoms": 0.056}], "energy_above_that_mixture_meV_per_atom": 170}, "measured": ["Measured at 100 K: a = 8.476 Å, b = 8.773 Å, c = 8.344 Å and β = 99.62° (Farrugia et al., The journal of physical chemistry. A, 2008; COD 1504410). The relaxed volume is 4.2% smaller. In the measured cell, the relaxed fractional coordinates put every atom within 0.15 Å of its measured place."], "notes_on_the_results": {"notes": ["DFT reaches this structure both by itself and after a learned potential has taken the relaxation's first steps. No distortion of lower symmetry was looked for, except any that an order of spins or orbitals brings, so the crystal may be unstable against one.", "Through its 1 N and 5 O, Cu shares an edge with 1 Cu, and corners with 2 Cu (Cu–O–Cu 120°). That count leaves out C.", "The strongest bonds, judged by their lengths, form layers, and the shortest contact between those is H–H at 2.37 Å. Between atoms other than H it is C–C at 3.42 Å.", "The band gap is indirect, from Γ to a point near k = (0.33, 0, −0.44). The least direct gap lies at the zone-boundary point k = (0.5, 0, 0). Here k is in the reciprocal axes of the conventional cell."]}, "run_times": {"relaxation_and_ground_state": ["The learned potential PET-MAD, first guess at the structure, which DFT may not use (72 atoms): 2.0 min on 4 vCPUs (AMD EPYC).", "r²SCAN+rVV10 single point, 19 runs: from 9 s (72 atoms, 3×3×3 k-mesh, light settings) to 46 s (144 atoms, 12 k-points, spin-polarised, light settings) on 16 vCPUs (AMD EPYC), summing to 7.9 min.", "r²SCAN+rVV10 relaxation, 5 runs (72 atoms, spin-polarised): from 46 s (12 k-points, 8 steps) to 2.2 min (3×3×3 k-mesh, 12 steps) on 16 vCPUs (AMD EPYC), summing to 6.8 min.", "r²SCAN+rVV10 single point with band energies, 2 runs (72 atoms, 72 k-points, spin-polarised): 1.8 min (bands at 25 k-points) and 3.0 min (bands at 69 k-points) on 16 vCPUs (AMD EPYC).", "Together these used 5.3 vCPU-hours."]}}